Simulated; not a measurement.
{"formula": "K4NaCuAs2", "space_group": "P6_3/mmc", "property": "Bader charges", "method": {"name": "r²SCAN+rVV10, with Bader's analysis of the density", "program": "our DFT code", "known_error": "In our tests on over 100 crystals, our DFT code's and VASP's mean charges of an element differed by 0.01 e in the median, and by about 0.3 e at most, in perchlorates, where our DFT code's match a calculation with all the electrons."}, "notes": ["A Bader charge is not an oxidation state: in a salt it's usually smaller, and in an alloy it also counts how the atoms share the space.", "Our own script averages the atoms' charges, and gives any maximum of the density on a bond between two like atoms of a non-metal or metalloid to those atoms."], "caution": "The crystal's structure or ground state is in some doubt; see the notes after the results.", "structure": {"cell": {"a": 5.584, "c": 18.581}, "sites": [["K", "4e", 0, 0, 0.1528], ["K", "4f", "1/3", "2/3", 0.0518], ["Na", "2c", "1/3", "2/3", 0.25], ["Cu", "2d", "1/3", "2/3", 0.75], ["As", "4f", "1/3", "2/3", 0.627]], "relaxed_in": "r²SCAN+rVV10", "starting_structure": "a calculated one, made by putting other elements into a structure from the Materials Project or the Crystallography Open Database and relaxing it with the learned potential PET-OMat"}, "values": {"mean_charges_e": {"K": 0.71, "Na": 0.8, "Cu": -0.42, "As": -1.62}, "mean_basin_volumes_Å3": {"K": 25.0, "Na": 13.4, "Cu": 30.4, "As": 52.8}}, "ground_state": {"method": "r²SCAN+rVV10", "program": "our DFT code", "energy_above_hull_meV_per_atom": 63, "magnetic_order": "none"}, "notes_on_the_results": {"notes": ["The remaining notes are on the crystal's structure and ground state.", "At its size, the gap in r²SCAN+rVV10 is typically 20 to 40% too narrow, by our tests, and can be under half the real one."]}, "run_times": {"this_property": ["Our DFT code, r²SCAN+rVV10 single point with Bader charges (16 atoms, 98 k-points): 89 s on 4 vCPUs (Intel Xeon)."]}}